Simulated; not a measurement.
{"formula": "MnAmS3", "space_group": "Pnma", "property": "plasma frequency and Fermi velocity", "method": {"name": "r²SCAN", "program": "The DFT code and BoltzTraP2 26.3.1", "known_error": "In our tests on 28 metals, its plasma frequencies missed the measured ones by 13% in the median and were mostly too high, most of all in the magnets Fe and FeSn, at 1.7 and 2.6 times the measured."}, "notes": ["BoltzTraP2 interpolated the bands from 1683 irreducible k-points. The sums over the Fermi surface are at 300 K, without spin–orbit coupling. The plasma frequency is Drude's, unscreened. All electrons are taken to have one mean free path λ, which isn't calculated. Correlations that make electrons heavier are left out.", "In reality an actinide's 5f bands are much changed by spin–orbit coupling and by correlation, which are left out, so these figures are only a rough guide wherever those bands reach the Fermi level.", "These are the figures of the magnetic order that is given, and can change much with that order.", "The remaining notes are on the crystal's structure and ground state.", "Nearly all the compounds of Am from which the hull is built are copies of like elements' compounds, so a missing competing phase is likelier than usual.", "A partly filled 5f shell has several states in r²SCAN, and a calculation can end in one that is up to 0.1 eV per atom above the lowest, with another gap and another ranking of the magnetic orders. In our tests against measurement, r²SCAN bound trivalent americium too weakly, by about 0.8 eV for each Am atom, and tetravalent by 0.4. So it can make americium divalent where it really isn't.", "The ground state's moments on americium are the spins alone, without the orbital moments that spin–orbit coupling brings. In trivalent americium, the usual kind, the orbital moment cancels the spin, so americium may really have no moment.", "r²SCAN puts the filled 5f levels of americium too high and the empty ones too low, which can close a gap, and then makes its magnetic order unreliable.", "Without a U, r²SCAN can turn an insulating sulfide or selenide with moments into a metal, as r²SCAN did GaV₄S₈ in our tests, though most such metals had no gap in HSE06 either.", "r²SCAN can give a metal moments that are too large, or that the real one lacks, and can choose the wrong order."], "caution": "The crystal's structure or ground state is in some doubt; see the notes after the results.", "values": {"plasma_frequency_eV": 1.18, "rms_fermi_velocity_1e5_m_per_s": 1.46, "resistivity_times_mean_free_path_1e-16_ohm_m2": 56.7, "lowest_plasma_frequency_eV": 1.13, "highest_plasma_frequency_eV": 1.2, "resistivity_times_mean_free_path_along_best_axis_1e-16_ohm_m2": 52.7, "resistivity_times_mean_free_path_along_worst_axis_1e-16_ohm_m2": 63.2, "spin_polarisation_of_current_percent": 100}, "structure": {"cell": {"a": 7.704, "b": 3.758, "c": 13.18}, "sites": [["Mn", "4c", 0.1617, 0.25, 0.0549], ["Am", "4c", 0.405, 0.25, 0.8284], ["S", "4c", 0.0206, 0.25, 0.8914], ["S", "4c", 0.1553, 0.25, 0.4954], ["S", "4c", 0.3076, 0.25, 0.2117]], "relaxed_in": "r²SCAN", "starting_structure": "a guess, made by putting other elements into another crystal's structure, with its cell estimated from like compounds, by learned potentials and a fit to DFT's volumes"}, "ground_state": {"method": "r²SCAN", "program": "dft", "energy_above_hull_meV_per_atom": 9, "magnetic_order": "ferromagnetic"}, "notes_on_the_results": {"notes": ["The plasma frequency is 1.20 eV along c, 1.20 along b and 1.13 along a, with a root mean square of 1.18.", "The resistivity times λ is 52.7 × 10⁻¹⁶ Ω m² along c, 55.2 along b and 63.2 along a, with a harmonic mean of 56.7.", "The mean plasma frequency is 1.18 eV for the majority spin and 0.00 eV for the minority spin, which add in squares. In these sums the two spins have 0.47 and 0.00 states per eV and atom. With one relaxation time, the current's spin polarisation is 100%, in favour of the majority spin.", "The remaining notes are on the crystal's structure and ground state.", "Spin–orbit coupling takes the ground state's density of states at the Fermi level from 0.51 to 0.68 per eV per atom. So large a change may come from a sharp peak, and is then unreliable."]}, "run_times": {"this_property": ["r²SCAN single point with band energies, 21 runs (20 atoms, 240 k-points, spin-polarised): from 81 s to 5.0 min (both of those: bands at 160 k-points) on 16 vCPUs, summing to 67 min.", "BoltzTraP2, band interpolation and Boltzmann transport, 5 runs (20 atoms): from 3 s (25 bands, 48 irreducible k-points) to 22 s (26 bands, 1,683 irreducible k-points) on 4 vCPUs, summing to 38 s.", "Together these used 18 vCPU-hours."]}}